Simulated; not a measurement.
{"formula": "La2Ni2Sb", "space_group": "P4/mbm", "property": "Bader charges", "method": {"name": "r²SCAN, with Bader's analysis of the density", "program": "our DFT code", "known_error": "In our tests on over 100 crystals, our DFT code's and VASP's mean charges of an element differed by 0.01 e in the median, and by about 0.3 e at most, in perchlorates, where our DFT code's match a calculation with all the electrons."}, "notes": ["A Bader charge is not an oxidation state: in a salt it's usually smaller, and in an alloy it also counts how the atoms share the space.", "Our own script averages the atoms' charges, and gives any maximum of the density on a bond between two like atoms of a non-metal or metalloid to those atoms.", "Electrons between the atoms, as in an electride, count as an atom's unless the density has a maximum there.", "The values leave out spin–orbit coupling."], "structure": {"cell": {"a": 7.382, "c": 4.102}, "sites": [["La", "4g", 0.1829, 0.6829, 0], ["Ni", "4h", 0.384, 0.884, 0.5], ["Sb", "2b", 0, 0, 0.5]], "relaxed_in": "r²SCAN", "starting_structure": "a calculated one from the Alexandria database"}, "values": {"mean_charges_e": {"La": 1.31, "Ni": -0.78, "Sb": -1.06}, "mean_basin_volumes_Å3": {"La": 22.1, "Ni": 18.4, "Sb": 30.9}}, "ground_state": {"method": "r²SCAN", "program": "our DFT code", "energy_above_hull_meV_per_atom": 152, "magnetic_order": "none"}, "run_times": {"this_property": ["Our DFT code, r²SCAN single point with Bader charges (10 atoms, 384 k-points): 31 s on 4 vCPUs (AMD EPYC)."]}}